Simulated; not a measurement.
{"material": "Fd-3m SrPd₂(110) on Fm-3m Co₂FeAl(110)", "family": "joints between two conductors", "design": {"substrate": "Co2FeAl", "film": "SrPd2", "fit": 1}, "method": "One abrupt interface between two stoichiometric slabs in vacuum, at 0 K, with the film strained to the substrate. Indices are on the axes of each space group's standard setting. Each crystal was relaxed beforehand in r²SCAN+rVV10 in VASP. The learned potential PET-MAD ranked its faces and endings, and with D3 chose the arrangement, and but for magnetic metals and some other magnets set the film's thinning and inner displacements and each slab's far face, which DFT holds as they are. r²SCAN+rVV10 in our DFT code (PAW, 480 eV, dipole correction) relaxed up to 6 Å on each side of the interface, and the same atoms of each slab alone, for up to three pairs of endings. The values are those of the pair with the highest work of separation less the cost of its two cuts, which is the potential's less what the bare slabs gain in DFT.", "check_against_measurements": {"summary": "The works were compared with published values for 30 pairs. The 6 pairs of solid elements, whose values rest on estimated surface energies, were 0.27 J/m² off (root mean square), but the 24 of a metal on a carbide, nitride or boride, mostly measured as liquid drops and then raised by 28% (the median by which the solid metals' calculated surface energies exceed their liquids' measured surface tensions), were 1.3 J/m² too high on average, and their differences hardly beat predicting none (1.15 against 1.26 J/m²). The work functions of 41 faces, nearly all of elements, were 0.31 eV off, and 0.11 eV too low on average. Works between other compounds, and the distance, are unchecked. About a fifth of the library was added after this comparison: most of its magnets, ordered alloys and semimetals, every crystal of over 24 atoms, and those with Pr, Nd or a noble gas.", "properties": {"work of separation": {"bar": "missed, with an error in a change of 1.18 J/m², against a bar of 0.45 and 1.44 for predicting no change", "least_change_taken_as_resolved": "1.45 J/m²"}, "contact potential": {"bar": "missed, with an error in a change of 0.41 eV, against a bar of 0.30 and 0.82 for predicting no change", "least_change_taken_as_resolved": "0.45 eV"}}}, "warnings": ["Nothing tests how far the two crystals would react in time, or whether this interface could be grown. Other faces, endings or oxygen contents can give very different values."], "substrate": {"formula": "Co2FeAl", "space_group": "Fm-3m", "lattice_lengths_A": [5.644, 5.644, 5.644], "face": "(110)", "cells_in_the_ending": 1, "outer_planes_before_relaxing": "Co₂FeAl, Co₂FeAl at 2.0 Å", "on_the_relaxed_bare_face": "each element's outermost atom lies at a depth of 0.0 Å for Al, 0.1 Å for Co and 0.1 Å for Fe", "bare_work_function_eV": 4.85}, "film": {"formula": "SrPd2", "space_group": "Fd-3m", "lattice_lengths_A": [7.834, 7.834, 7.834], "face": "(110)", "cells_in_the_ending": 1, "outer_planes_before_relaxing": "Pd₂, Sr₂Pd₂ at 1.4 Å, Pd₂ at 2.8 Å", "on_the_relaxed_bare_face": "each element's outermost atom lies at a depth of 0.0 Å for Pd and 0.9 Å for Sr", "note": "The lattice lengths are the unstrained crystal's, and the bare levels the strained film's.", "bare_work_function_eV": 3.81}, "fit": "1 cell of SrPd₂(110) on 2 of Co₂FeAl(110), with [1-10] along [001], in 45.0 Å² and 78 atoms; the film is strained by +1.9% and +1.9% in the plane and −1.6% along its normal", "values": {"work_of_separation_J_per_m2": 2.93, "shortest_distance_across_A": 2.42, "contact_potential_eV": -1.04}, "standard_errors": {}, "definitions": {"work_of_separation_J_per_m2": "The energy to part the interface into two relaxed slabs, with the film still strained.", "shortest_distance_across_A": "The shortest distance between an atom of the substrate and one of the film.", "contact_potential_eV": "The film's work function less the substrate's, on the bare faces that join."}, "search": ["the learned potential PET-MAD, with D3's dispersion, relaxed 30 placings of 3 pairs of endings, and has a work of separation of 2.93 J/m² for this one", "Co₂FeAl ends, before relaxing and in one cell of its face, in Co₂FeAl, Co₂FeAl at 2.0 Å", "SrPd₂ ends, before relaxing and in one cell of its face, in Pd₂, Sr₂Pd₂ at 1.4 Å, Pd₂ at 2.8 Å", "the potential has no spin, and was given Ni in place of Co and Cr in place of Fe", "in the search, ferromagnetic Co₂FeAl kept its bulk's structure throughout"], "other_endings": ["in the same DFT with SrPd₂ ending in Pd, Sr₂Pd₂ at 1.4 Å, Pd₂ at 2.8 Å (the cut goes through a plane of Pd₂, and leaves it partly filled, with Pd), which ranks 0.42 J/m² behind: contact potential −1.37 eV and work of separation 2.49 J/m², with a bare work function of 3.48 eV for SrPd₂ and Pd–Co nearest across (its joined cell's furthest atom, of Pd, moved 0.49 Å)", "in the same DFT with SrPd₂ ending in Sr₂Pd₂, Pd₂ at 1.4 Å, Sr₂Pd₂ at 2.8 Å, which ranks 0.69 J/m² behind: contact potential −2.03 eV and work of separation 2.24 J/m², with a bare work function of 2.82 eV for SrPd₂ and Pd–Al nearest across (its joined cell's furthest atom, of Sr, moved 0.32 Å)"], "bonding": "shortest distance across 2.42 Å (Pd–Al, the film's atom first); contacts within 1.17 times their covalent radii and 0.7 Å of both atoms' shortest: Pd–Al 4.4 per nm² at 2.42 Å, Pd–Fe 4.4 per nm² at 2.49 Å, Pd–Co 8.9 per nm² at 2.65–2.70 Å, Sr–Co 4.4 per nm² at 3.15 Å", "structure": {"cell_A": [[0.0, 5.644, 0.0], [-7.981, 0.0, 0.0], [0.0, 0.0, 38.4]], "symbols": "Co Co Fe Al Co Co Fe Al Co Co Fe Al Co Co Fe Al Co Co Fe Al Co Co Fe Al Co Co Fe Al Co Co Fe Al Co Co Fe Al Co Co Fe Al Co Co Fe Al Co Co Fe Al Sr Sr Pd Pd Pd Pd Sr Sr Pd Pd Pd Pd Sr Sr Pd Pd Pd Pd Sr Sr Pd Pd Pd Pd Sr Sr Pd Pd Pd Pd", "substrate_atoms": 48, "positions_from_the_learned_potential_A": [[-3.99, 4.23, 7.17], [-3.99, 1.41, 7.17], [-2.0, 2.82, 7.17], [-2.0, 0.0, 7.17], [-2.0, 1.41, 9.17], [-2.0, 4.23, 9.17], [-3.99, 0.0, 9.17], [-3.99, 2.82, 9.17], [-3.99, 4.23, 11.17], [-3.99, 1.41, 11.17], [-2.0, 2.82, 11.17], [-2.0, 0.0, 11.17], [-2.0, 1.41, 13.16], [-2.0, 4.23, 13.16], [-3.99, 0.0, 13.16], [-3.99, 2.82, 13.16], [-3.99, 4.23, 15.16], [-3.99, 1.41, 15.16], [-2.0, 2.82, 15.16], [-2.0, 0.0, 15.16], [-2.0, 1.41, 17.15], [-2.0, 4.23, 17.15], [-3.99, 0.0, 17.15], [-3.99, 2.82, 17.15], [0.0, 4.23, 7.17], [0.0, 1.41, 7.17], [-5.99, 2.82, 7.17], [-5.99, 0.0, 7.17], [-5.99, 1.41, 9.17], [-5.99, 4.23, 9.17], [0.0, 0.0, 9.17], [0.0, 2.82, 9.17], [0.0, 4.23, 11.17], [0.0, 1.41, 11.17], [-5.99, 2.82, 11.17], [-5.99, 0.0, 11.17], [-5.99, 1.41, 13.16], [-5.99, 4.23, 13.16], [0.0, 0.0, 13.16], [0.0, 2.82, 13.16], [0.0, 4.23, 15.16], [0.0, 1.41, 15.16], [-5.99, 2.82, 15.16], [-5.99, 0.0, 15.16], [-5.99, 1.41, 17.15], [-5.99, 4.23, 17.15], [0.0, 0.0, 17.15], [0.0, 2.82, 17.15], [-4.7, 1.41, 31.22], [-7.28, 4.23, 31.23], [-2.0, 5.64, 30.84], [-2.0, 2.82, 30.83], [-4.11, 4.23, 29.88], [-7.86, 1.41, 29.89], [-1.02, 4.23, 28.32], [-2.97, 1.41, 28.32], [-5.99, 2.82, 28.49], [-5.99, 5.64, 28.49], [-7.95, 1.41, 27.08], [-4.03, 4.23, 27.08], [-5.01, 1.41, 25.72], [-6.97, 4.23, 25.72], [-2.0, 5.64, 25.72], [-2.0, 2.82, 25.71], [-3.99, 4.23, 24.35], [-0.0, 1.41, 24.35], [-1.0, 4.23, 22.95], [-2.99, 1.42, 22.96], [-5.99, 2.82, 22.97], [-5.99, 5.64, 22.97], [-0.01, 1.4, 21.7], [-3.98, 4.24, 21.7], [-4.87, 1.42, 20.1], [-7.1, 4.22, 20.1], [-1.99, 5.64, 20.21], [-2.0, 2.82, 20.2], [-3.99, 4.26, 19.09], [-7.98, 1.38, 19.09]], "relaxed_positions_A": [[-3.99, 4.23, 7.17], [-3.99, 1.41, 7.17], [-2.0, 2.82, 7.17], [-2.0, 0.0, 7.17], [-2.0, 1.41, 9.17], [-2.0, 4.23, 9.17], [-3.99, 0.0, 9.17], [-3.99, 2.82, 9.17], [-3.99, 4.23, 11.17], [-3.99, 1.41, 11.17], [-2.0, 2.82, 11.17], [-2.0, 0.0, 11.17], [-2.0, 1.41, 13.19], [-1.99, 4.23, 13.19], [-3.98, -0.0, 13.15], [-3.99, 2.83, 13.15], [-3.98, 4.23, 15.16], [-3.99, 1.42, 15.15], [-2.0, 2.82, 15.24], [-2.0, -0.0, 15.21], [-1.97, 1.4, 17.34], [-2.02, 4.24, 17.34], [-3.98, 0.05, 17.05], [-4.03, 2.77, 17.12], [0.0, 4.23, 7.17], [0.0, 1.41, 7.17], [-5.99, 2.82, 7.17], [-5.99, 0.0, 7.17], [-5.99, 1.41, 9.17], [-5.99, 4.23, 9.17], [0.0, 0.0, 9.17], [0.0, 2.82, 9.17], [0.0, 4.23, 11.17], [0.0, 1.41, 11.17], [-5.99, 2.82, 11.17], [-5.99, 0.0, 11.17], [-5.99, 1.41, 13.15], [-5.99, 4.23, 13.15], [-0.01, 0.0, 13.15], [-0.0, 2.82, 13.15], [-0.0, 4.23, 15.15], [-0.01, 1.41, 15.16], [-5.99, 2.82, 15.17], [-5.99, -0.0, 15.11], [-6.02, 1.31, 17.15], [-5.95, 4.33, 17.15], [-0.01, -0.05, 17.05], [0.04, 2.88, 17.12], [-4.69, 1.41, 31.21], [-7.28, 4.23, 31.21], [-1.99, 5.64, 30.82], [-1.99, 2.82, 30.82], [-4.1, 4.23, 29.86], [-7.86, 1.41, 29.87], [-1.02, 4.23, 28.3], [-2.97, 1.41, 28.3], [-5.99, 2.82, 28.47], [-5.98, 5.64, 28.47], [-7.94, 1.41, 27.07], [-4.03, 4.23, 27.07], [-5.01, 1.41, 25.7], [-6.97, 4.23, 25.7], [-2.0, 5.64, 25.7], [-1.99, 2.82, 25.7], [-3.99, 4.23, 24.33], [-0.0, 1.41, 24.33], [-1.0, 4.23, 22.92], [-2.99, 1.41, 22.92], [-5.99, 2.82, 22.94], [-5.99, 5.64, 22.94], [-0.02, 1.41, 21.67], [-3.97, 4.23, 21.67], [-4.86, 1.4, 20.08], [-7.11, 4.24, 20.08], [-1.99, 5.64, 20.12], [-2.0, 2.82, 20.13], [-4.04, 4.22, 19.06], [-7.93, 1.42, 19.06]], "largest_force_eV_per_A": 0.079}, "run_times": ["structure search with the learned potential PET-MAD and D3 (78 atoms): 255 s on 16 vCPUs (AMD EPYC).", "r²SCAN+rVV10 relaxation of a slab in our DFT code, 7 runs (30 to 78 atoms): 37 to 1,558 s each on 16 vCPUs (AMD EPYC, Intel Xeon).", "r²SCAN+rVV10 single point of a slab in our DFT code, 7 runs (30 to 78 atoms): 34 to 533 s each on 16 vCPUs (AMD EPYC, Intel Xeon)."]}